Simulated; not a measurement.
{"formula": "Cu2MnSiSe4", "space_group": "Pmn2_1", "property": "magnetic ground state among collinear orders", "method": {"name": "r²SCAN", "program": "dft", "known_error": "On insulators without a U in our tests, it told rightly whether a magnet has a net moment or is an antiferromagnet in 124 of 135, missed measured ordered moments by 0.4 μB on average, and gave an order to 9 of 22 that really have none. Its competing phases and elements may have used one too. Put on one zero, their energies agreed within 0.13 meV per atom in nine of ten, but about one magnetic run in fifty ended in another state."}, "notes": ["The moments are spins alone, and a site's is that within a sphere whose radius is about 0.4 of its atom's shortest bond."], "caution": "Some of these results are doubtful; see the notes after them.", "values": {"magnetic_order": "antiferromagnetic", "kind_of_order_is_decided_in_this_method": true, "net_moment_μB_per_formula_unit": 0.0, "site_moments_μB": {"Mn": [4.27, -4.27]}, "list_of_orders": [{"order": "the ground state's order (spins opposed in half of the Mn–Mn pairs at 5.53 Å, all at 6.50 Å and none at 6.76 Å)", "energy_meV_per_magnetic_atom": -5.8}, {"order": "spins opposed in half of the Mn–Mn pairs at 5.53 Å, none at 6.50 Å and none at 6.76 Å", "energy_meV_per_magnetic_atom": -4.2}, {"order": "spins opposed in half of the Mn–Mn pairs at 5.53 Å, none at 6.50 Å and all at 6.76 Å", "energy_meV_per_magnetic_atom": -4.0}, {"order": "spins opposed in half of the Mn–Mn pairs at 5.53 Å, all at 6.50 Å and all at 6.76 Å", "energy_meV_per_magnetic_atom": -3.3}, {"order": "spins opposed in all of the Mn–Mn pairs at 5.53 Å, none at 6.50 Å and all at 6.76 Å", "energy_meV_per_magnetic_atom": -1.9}, {"order": "parallel spins", "energy_meV_per_magnetic_atom": 0}]}, "structure": {"cell": {"a": 7.906, "b": 6.755, "c": 6.498}, "sites": [["Cu", "4b", 0.2521, 0.1765, 0], ["Mn", "2a", 0, 0.6544, 0.0099], ["Si", "2a", 0, 0.3257, 0.5094], ["Se", "2a", 0, 0.3085, 0.1552], ["Se", "2a", 0, 0.6488, 0.6181], ["Se", "4b", 0.2343, 0.161, 0.6314]], "relaxed_in": "r²SCAN", "starting_structure": "a calculated one from the Materials Project"}, "ground_state": {"method": "r²SCAN", "program": "dft", "energy_above_hull_meV_per_atom": 3}, "notes_on_the_results": {"notes": ["By their coarse meshes of k-points, the list's energies can be several meV off.", "Spins are opposed in half of the Mn–Mn pairs at 5.53 Å and in all at 6.50 Å. The spins form alternating (101) layers, 5.0 Å apart.", "This is the lowest state found from eight collinear starts. The list's distances and energies, per Mn, are from rougher runs with fewer k-points, on the structure relaxed from parallel spins. With the full k-points, and relaxed only where that promised a gain, this state lies 5.7 meV per Mn below parallel spins. Relaxing this order promised next to no gain, so its structure is the one to which the parallel start relaxed. The list leaves out further states, from −1.1 up.", "Without a U, the gap in r²SCAN of a compound with moments on an open d shell can be several times too narrow."]}}